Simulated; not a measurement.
{"reaction": "[MoO₂F₂(OH)(H₂O)]⁻ + e⁻ ⇌ [MoOF₂(OH)₃]²⁻", "what": "Reduction of Mo(VI) with 2 × fluoride, at a net charge of −1, to Mo(V), with no proton", "ligand": {"name": "fluoride", "as_a_neutral_molecule": "HF", "SMILES_without_its_movable_protons,_and_with_its_donors_numbered": "[F-:1]"}, "about": "An equilibrium in water at 25 °C and infinite dilution, of the sort that decides what wet etches, cleans and polishes dissolve and keep in solution. A complex here has one central atom, and is given in its lowest form found, with whatever number of bound waters that has. Ions and ligands are crossed to fill series, so many of these species would really precipitate, polymerise or react further, or form too slowly to be seen, and none of that is considered.", "series": ["Reduction of M(VI) with 2 × fluoride, at a net charge of −1, to M(V), with no proton", "Reduction of Mo(VI) with 2 × L, at a net charge of −1, to Mo(V), with no proton", "Reduction of Mo(VI) with n × fluoride, at a net charge of −1, to Mo(V), with no proton", "Reduction of Mo(VI) with 2 × fluoride, at a net charge of q, to Mo(V), with no proton"], "method": {"solvent": "There are two models of the water, both inside a continuum. The fuller one gives each solute 12 explicit outer waters, beyond any that are bound to its centre. The other has no outer waters. The continuum has no hydrogen bonds, and hydrates small or highly charged ions too weakly, so without outer waters a reaction that neutralises charge is often too favourable by many powers of ten.", "structures": "The learned potential OrbMol-v2, with a cheap continuum and corrections from DFT, searched the number of bound waters, the donors, the protons' places, the shape and the conformation. The lowest forms were then relaxed in B3LYP-D4 by PySCF, in C-PCM water with SMD's radii, with def2-SVP on H to F, def2-TZVP on heavier atoms (less the main groups' f functions), and diffuse functions on N, chalcogens and halogens. They were ranked by their free energy in ωB97M-V, the main method, less 8 kJ/mol for each bound water, which is our estimate of its gain from outer waters. The lowest was given outer waters, as were any close second and any likely form with one or two more bound waters, which may last only among outer ones. The lowest of those was then taken, by that method and the potential's vibrations, or by DFT's own where those were in doubt. It's used in every method. The model with no outer waters uses the form from which that cluster was begun, which needn't be its own lowest. Except under its clusters, a species is described below as it is with no outer waters.", "outer_waters": "The learned potential searched about 250 arrangements of the outer waters on that form, and B3LYP-D4 relaxed the whole of the likeliest cluster in which the solute keeps its protons and ligands. Its vibrations are from one-sided differences of DFT's forces, less the potential's estimate of their anharmonic error. A solute X has the chemical potential of X(H₂O)₁₂, less that of (H₂O)₁₂ at a twelfth of the liquid's concentration. One minimum so stands for the liquid's many arrangements. Bound waters may come off as it relaxes, which leaves more than 12 outer ones, and those further ones are subtracted at water's own chemical potential. The solute's conformation isn't searched again among the waters, so it may keep an inner hydrogen bond that they would really open. A free ligand, or an ion with only water's ligands, usually has the mean of two or three independent searches. Any CCSD(T) value with outer waters is ωB97M-V's, plus what CCSD(T) changes in the reaction without them, in which each proton is for this counted as H₃O⁺ less H₂O. There is none if a species has another form among the waters.", "free_energies": "All methods share the terms for nuclear motion: a rigid rotor with B3LYP-D4's unscaled harmonic vibrations, from differences of its forces, with Grimme's free-rotor entropy for modes under about 100 cm⁻¹. Small imaginary wavenumbers, which waters' nearly free turns often give, count as real. The terms include the spin's multiplicity and the symmetry number, which for a complex and its clusters is that of its donors on the nearest ideal polyhedron, halved if it's chiral and its ligand isn't. A linear complex has the whole molecule's, if that is larger. Other forms, conformers and orbital degeneracy aren't counted. Solutes are at 1 mol/L, and water is the pure liquid.", "stand_ins": "So it searched again, with a closed-shell element standing in for the centre, for the forms and outer waters of [MoO₂F₂(OH)]⁻, and for the forms and outer waters of [MoOF₂(OH)₃]²⁻. DFT relaxed both results with the real element, and the second was taken if it was clearly lower or a new form.", "energies": "Final energies are single points by PySCF, in the def2-TZVPD basis with density fitting, in SMD's continuum of water at 25 °C, with SMD18's radii for Br and I and at least 2 Å for each metal. Elements past Kr have def2's scalar-relativistic core potentials, and there is no other relativity, no spin–orbit coupling and no counterpoise correction. The second continuum is C-PCM, with 1.2 times the van der Waals radii (1.32 Å for H, and at least 2.4 Å for metals) and no surface tensions. The values in a vacuum are on the same structures. There most ions with two or more negative charges don't bind their last electrons, which only the basis holds in. Open shells are unrestricted. Several fillings of the centre's open shell were tried where its levels lie close.", "water": "With outer waters, a water molecule's chemical potential is the step from (H₂O)₁₂ to (H₂O)₁₃, by the means of about 16 searches of each. Without them, it's that of one molecule in the continuum, at 55.34 mol/L.", "protons": "With outer waters, the proton's chemical potential is calculated, as the step from (H₂O)₁₂ to H⁺(H₂O)₁₂. Without them it isn't calculated: its hydration free energy is −1112.5 kJ/mol, which Tissandier and colleagues derived from measurements (as given by Kelly, Cramer and Truhlar, J. Phys. Chem. B 111, 408).", "electrons": "The electron is at the standard hydrogen electrode, with H₂ gas at 1 bar calculated in the same method.", "properties": "Charges, spins and Wiberg's bond orders are of ωB97M-V's orbitals in SMD, in intrinsic atomic orbitals that are built on the free atoms' Hartree–Fock orbitals. The frontier levels are that calculation's too, where the lowest empty one is often a diffuse state, and the dipole is about the centre of mass.", "tests": "Of 464 species that were searched again with twice the starts, 13 came out over 14 kJ/mol lower with outer waters, which is 2.5 powers of ten in a constant, and 13 as much higher. The largest fall was 25 kJ/mol. Of 925 searches of outer waters on ions that had several, 1 ended over 25 kJ/mol above their middle one, or the lower of two. Such a stray is left out, but wouldn't be noticed in a complex with a ligand, which nearly always has only one. In 189 reactions with no outer waters, ωB97M-V/def2-QZVPPD was 2.9 kJ/mol from the main method on average (4.2% of their free energies' mean size). In 189 reactions with no outer waters, ωB97M-V by Psi4 was 0.9 kJ/mol from the main method on average (1.3% of their free energies' mean size).", "runs": "The runs below include those on rival forms, whose warnings needn't apply to the forms that are used."}, "results": [{"model": "with 12 outer waters", "equation": "[MoO₂F₂(OH)(H₂O)]⁻ + e⁻ ⇌ [MoOF₂(OH)₃]²⁻", "known_error": "Against 76 potentials that were measured, or follow from measured constants, ωB97M-V's values with 12 outer waters were 0.20 V off on average (34% of their mean size), with a mean error of +0.12. The other methods' average misses were: PBE0-D3(BJ) 0.19, r²SCAN-D4 0.31, CCSD(T) 0.08 (on 12). Between like-charged cases that differ only in the ion or the ligand, the 104 changes were off by 35% of their measured mean size, and 96% of the 83 of 0.2 V or more had the right sign. Within one oxidation state, the 46 changes were off by 14% of their measured mean size, and 100% of the 35 of 0.2 V or more had the right sign. The check of ωB97M-V, whose marks were 0.3 V, 50% and 85%, was passed. For the 4 with this case's charges, the mean error was +0.44. Too few have this ion or this ligand to give an error for those.", "scatter": "Independent searches of one solute's outer waters scatter by about 6 kJ/mol, which here is a standard deviation of about 0.08 in the value.", "standard potential against the hydrogen electrode, in V": {"ωB97M-V": 0.03, "PBE0-D3(BJ)": -0.04, "r²SCAN-D4": -0.35}, "agreement": "The 3 methods differ in sign, and span 0.38. They share the structures and the model of the water, whose errors aren't in that spread."}, {"model": "with no outer waters", "equation": "[MoO₂F₂(OH)]⁻ + H₂O + e⁻ ⇌ [MoOF₂(OH)₃]²⁻", "known_error": "Against 76 potentials that were measured, or follow from measured constants, ωB97M-V's values with no outer waters were 0.47 V off on average (83% of their mean size), with a mean error of +0.43. The other methods' average misses were: PBE0-D3(BJ) 0.36, r²SCAN-D4 0.27, LC-ωPBE-D3(BJ) 0.44, CCSD(T) 0.29 (on 12). Between like-charged cases that differ only in the ion or the ligand, the 104 changes were off by 29% of their measured mean size, and 99% of the 83 of 0.2 V or more had the right sign. Within one oxidation state, the 46 changes were off by 18% of their measured mean size, and 100% of the 35 of 0.2 V or more had the right sign. The check of ωB97M-V, whose marks were 0.3 V, 50% and 85%, was missed. For the 4 with this case's charges, the mean error was +0.18. Too few have this ion or this ligand to give an error for those.", "standard potential against the hydrogen electrode, in V": {"ωB97M-V": -0.47, "PBE0-D3(BJ)": -0.85, "r²SCAN-D4": -1.06, "LC-ωPBE-D3(BJ)": -0.6}, "agreement": "The 4 methods agree in sign, and span 0.59, or 126% of ωB97M-V's value. They share the structures and the model of the water, whose errors aren't in that spread.", "in_another_continuum": {"ωB97M-V in C-PCM": -0.6}}], "free_energy's_parts_kJ_per_mol, with H₂ as the reductant": {"ωB97M-V energy in a vacuum": 1773.0, "ωB97M-V SMD solvation": -620.3, "the protons' cited hydration": -1112.5, "B3LYP-D4 nuclear motion, with spin and symmetry": 5.5, "total with no outer waters": 45.6, "ωB97M-V change to the model with outer waters": -48.7, "total with 12 outer waters": -3.0}, "species": [{"species": "[MoO₂F₂(OH)]⁻", "spin": "singlet", "coordination_number": 5, "shape": "distorted trigonal bipyramidal", "opposite_each_other": ["F and OH"], "bonds_to_the_centre": [{"donor": "F", "B3LYP-D4_lengths_Å": [1.954, 1.965], "ωB97M-V_bond_orders": [0.52, 0.49]}, {"donor": "O", "B3LYP-D4_lengths_Å": [1.706, 1.707], "ωB97M-V_bond_orders": [1.68, 1.71]}, {"donor": "OH", "B3LYP-D4_lengths_Å": [1.936], "ωB97M-V_bond_orders": [0.73]}], "ωB97M-V_charges_e": {"Mo": 2.0, "F, on average": -0.62, "O, on average": -0.66, "OH": -0.45}, "most_positive_proton": {"on": "O", "ωB97M-V_charge_e": 0.404, "B3LYP-D4_bond_length_Å": 0.971}, "ωB97M-V_levels_eV": {"highest filled": -10.953, "lowest empty": -0.016}, "ωB97M-V_dipole_D": 2.92, "ωB97M-V_SMD_solvation_energy_kJ_per_mol": -245.5, "B3LYP-D4_zero_point_energy_kJ_per_mol": 60.0, "symmetry_number": 1, "searched": {"relaxations by the learned potential": 396, "constitutions ranked by DFT": 20, "forms that DFT began to relax": 10}, "other_forms": [{"form": "[MoO₂F₂(OH)(H₂O)]⁻", "spin": "singlet", "shape": "octahedral", "donors": {"F": 2, "O": 2, "H₂O": 1, "OH": 1}, "free_energy_above_it_with_no_outer_waters_kJ_per_mol": {"ωB97M-V": 3.6, "PBE0-D3(BJ)": 9.1, "r²SCAN-D4": 1.7, "LC-ωPBE-D3(BJ)": 7.9}}], "B3LYP-D4_harmonic_wavenumbers_cm⁻¹": "57 177 240 261 280 302 326 370 468 536 596 749 916 982 3772", "B3LYP-D4_atoms_Å": "Mo 0.000 0.000 0.000; F -0.707 -0.220 1.820; F -1.754 -0.788 -0.350; O -0.295 1.484 -0.787; O 0.802 -1.052 -1.079; O 1.612 0.414 0.989; H 1.493 0.915 1.812", "its_clusters_with_outer_waters": [{"its_form_in_this_cluster": {"form": "[MoO₂F₂(OH)(H₂O)]⁻", "spin": "singlet", "shape": "octahedral", "donors": {"F": 2, "O": 2, "OH": 1, "H₂O": 1}}, "hydrogen_bonds_given_to_the_outer_waters": 3, "hydrogen_bonds_taken_from_them": 6, "ωB97M-V_charge_on_them_e": -0.14, "B3LYP-D4_bonds_to_the_centre_Å": {"F": [1.955, 2.1], "O": [1.702, 1.705], "OH": [1.943], "H₂O": [2.414]}, "ωB97M-V_chemical_potential_less_that_with_no_outer_waters_kJ_per_mol": 8.4}], "the_first_cluster's_B3LYP-D4_atoms_Å": "Mo 0.000 0.000 0.000; F -0.814 -1.445 1.287; F -1.870 0.042 -0.570; O -0.095 1.262 1.138; O 0.652 0.725 -1.398; O 1.665 -0.856 0.519; H 1.659 -1.341 1.382; O 1.200 -2.179 2.892; H 1.385 -3.130 2.852; H 0.302 -2.078 2.509; O -1.346 -1.206 -3.888; H -2.299 -1.419 -3.775; H -0.931 -1.464 -3.035; O -1.523 1.511 -4.014; H -1.280 1.786 -4.911; H -1.372 0.530 -3.995; O -0.198 -1.923 -1.445; H -0.727 -2.656 -1.054; H 0.708 -2.285 -1.603; O -4.241 1.198 -3.534; H -3.299 1.396 -3.751; H -4.280 0.215 -3.536; O 3.895 0.782 0.287; H 4.643 0.255 0.603; H 3.116 0.188 0.385; O -4.074 -1.581 -3.402; H -4.659 -2.238 -3.807; H -4.077 -1.766 -2.424; O -1.830 -3.555 0.054; H -1.496 -2.920 0.728; H -1.648 -4.443 0.396; O 2.466 -2.481 -1.542; H 2.750 -3.353 -1.227; H 2.386 -1.927 -0.730; O -2.143 3.531 -0.641; H -2.293 4.360 -1.118; H -2.983 3.025 -0.758; O -4.460 2.046 -0.964; H -5.257 2.594 -0.914; H -4.425 1.727 -1.905; O -3.886 -1.819 -0.720; H -3.348 -2.600 -0.472; H -3.254 -1.080 -0.611"}, {"species": "[MoOF₂(OH)₃]²⁻", "spin": "doublet", "spins_tried": ["doublet"], "ωB97M-V_⟨S²⟩": 0.756, "coordination_number": 6, "shape": "octahedral", "opposite_each_other": ["F and O", "F and OH", "OH and OH"], "bonds_to_the_centre": [{"donor": "F", "B3LYP-D4_lengths_Å": [2.029, 2.094], "ωB97M-V_bond_orders": [0.43, 0.34]}, {"donor": "O", "B3LYP-D4_lengths_Å": [1.713], "ωB97M-V_bond_orders": [1.76]}, {"donor": "OH", "B3LYP-D4_lengths_Å": [1.99, 2.0, 2.055], "ωB97M-V_bond_orders": [0.64, 0.61, 0.55]}], "ωB97M-V_charges_e": {"Mo": 1.84, "F, on average": -0.72, "O": -0.68, "OH, on average": -0.58}, "ωB97M-V_spin_on_the_centre": 0.95, "most_positive_proton": {"on": "O", "ωB97M-V_charge_e": 0.378, "B3LYP-D4_bond_length_Å": 0.97}, "ωB97M-V_levels_eV": {"highest filled": -7.868, "lowest empty": 0.966}, "ωB97M-V_dipole_D": 0.49, "ωB97M-V_SMD_solvation_energy_kJ_per_mol": -896.6, "B3LYP-D4_zero_point_energy_kJ_per_mol": 117.2, "symmetry_number": 1, "searched": {"relaxations by the learned potential": 264, "constitutions ranked by DFT": 12, "forms that DFT began to relax": 14}, "other_forms": [{"form": "[MoO₂F₂(OH)]²⁻", "spin": "doublet", "shape": "trigonal bipyramidal", "donors": {"F": 2, "O": 2, "OH": 1}, "free_energy_above_it_with_no_outer_waters_kJ_per_mol": {"ωB97M-V": 5.4, "PBE0-D3(BJ)": -3.2, "r²SCAN-D4": 3.6, "LC-ωPBE-D3(BJ)": 4.3}}], "B3LYP-D4_harmonic_wavenumbers_cm⁻¹": "123 149 166 204 213 228 252 257 271 278 323 351 353 432 475 500 552 715 735 750 919 3771 3773 3805", "B3LYP-D4_atoms_Å": "Mo 0.000 0.000 0.000; F 0.265 0.499 -2.016; F -0.120 -1.849 -0.828; O -0.520 -0.552 1.536; O -1.920 0.484 -0.552; O 1.983 -0.250 0.070; O 0.387 1.907 0.414; H 2.259 -1.107 -0.293; H -0.383 2.481 0.278; H -1.913 0.733 -1.488", "its_clusters_with_outer_waters": [{"hydrogen_bonds_given_to_the_outer_waters": 3, "hydrogen_bonds_taken_from_them": 9, "ωB97M-V_charge_on_them_e": -0.56, "B3LYP-D4_bonds_to_the_centre_Å": {"F": [2.016, 2.246], "O": [1.694], "OH": [1.971, 2.005, 2.028]}, "ωB97M-V_chemical_potential_less_that_with_no_outer_waters_kJ_per_mol": -38.3}], "the_first_cluster's_B3LYP-D4_atoms_Å": "Mo 0.000 0.000 0.000; F 0.862 0.947 -1.845; F -0.383 -1.370 -1.429; O -0.764 -0.856 1.246; O -1.591 1.074 -0.654; O 1.884 -0.662 0.179; O 0.641 1.610 0.938; H 2.174 -1.364 -0.443; H 0.040 2.380 0.889; H -1.732 1.043 -1.619; O -3.886 0.483 0.674; H -3.056 0.693 0.171; H -4.547 1.094 0.317; O -1.430 3.542 0.347; H -1.610 2.664 -0.087; H -2.079 3.603 1.063; O 2.946 -2.537 -1.685; H 2.901 -1.807 -2.359; H 3.890 -2.698 -1.535; O 2.719 -0.367 -3.295; H 3.579 0.033 -3.027; H 2.040 0.120 -2.772; O 2.634 -1.376 2.653; H 3.602 -1.351 2.664; H 2.383 -1.147 1.715; O 2.345 3.098 -1.399; H 1.748 2.338 -1.607; H 2.808 3.286 -2.229; O -1.153 1.152 -3.559; H -1.235 2.075 -3.840; H -0.323 1.121 -3.027; O 1.462 1.032 3.451; H 1.177 1.307 2.541; H 1.928 0.180 3.291; O 3.870 1.211 0.048; H 3.401 1.974 -0.356; H 3.159 0.523 0.130; O -0.941 0.403 4.610; H -0.913 0.769 5.506; H -0.060 0.632 4.218; O 5.134 0.533 -2.271; H 4.743 0.783 -1.393; H 5.503 1.356 -2.625; O 0.520 -3.913 -1.547; H 1.460 -3.644 -1.612; H 0.071 -3.043 -1.482"}], "run_times": ["a search by a learned potential (OrbMol-v2, with a cheap continuum), with single points by B3LYP-D4 in C-PCM water in PySCF, 2 runs (3 to 13 atoms): 18 to 61 s each on 8 vCPUs (AMD EPYC, Intel Xeon).", "relaxation of the likeliest forms by B3LYP-D4 in C-PCM water, in PySCF, 4 runs (3 to 10 atoms): 17 to 168 s each on 4 vCPUs (AMD EPYC).", "a search by a learned potential (OrbMol-v2, with a cheap continuum), with single points and forces by B3LYP-D4 in C-PCM water in PySCF, 2 runs (13 atoms): 152 to 183 s each on 8 vCPUs (AMD EPYC, Intel Xeon).", "a search by a learned potential (OrbMol-v2, with a cheap continuum and a closed-shell stand-in for the centre), with single points and forces by B3LYP-D4 in C-PCM water in PySCF, 2 runs (13 atoms): 153 to 158 s each on 8 vCPUs (AMD EPYC, Intel Xeon).", "vibrations by B3LYP-D4 in C-PCM water, in PySCF, 5 runs (2 to 10 atoms): 5 to 212 s each on 4 vCPUs (AMD EPYC, Intel Xeon).", "def2-TZVPD single points in PySCF, in four functionals in SMD water, and in ωB97M-V also in C-PCM and a vacuum, 8 runs (2 to 10 atoms): 5 to 291 s each on 4 vCPUs (AMD EPYC).", "a search for forms with more bound waters by a learned potential (OrbMol-v2, with a cheap continuum), with single points by B3LYP-D4 in C-PCM water in PySCF (13 atoms): 40 s on 8 vCPUs (AMD EPYC).", "a search of outer waters by a learned potential (OrbMol-v2, with a cheap continuum), 3 runs (43 to 46 atoms): 615 to 779 s each on 32 vCPUs (AMD EPYC, Intel Xeon).", "relaxation with outer waters by B3LYP-D4 in C-PCM water, in PySCF, 6 runs (43 to 46 atoms): 637 to 1,275 s each on 16 vCPUs (AMD EPYC, Intel Xeon).", "a search of outer waters by a learned potential (OrbMol-v2, with a cheap continuum), with a closed-shell stand-in for the centre, 3 runs (43 to 46 atoms): 921 to 1,201 s each on 32 vCPUs (AMD EPYC).", "def2-TZVPD single points in PySCF, in three functionals in SMD water, 3 runs (43 to 46 atoms): 929 to 1,259 s each on 16 vCPUs (AMD EPYC, Intel Xeon).", "vibrations with outer waters by B3LYP-D4 in C-PCM water, in PySCF, 3 runs (43 to 46 atoms): 1,687 to 1,775 s each on 32 vCPUs (AMD EPYC).", "relaxation of the likeliest forms by B3LYP-D4 in C-PCM water, in PySCF, 2 runs (10 atoms): 205 to 326 s each on 8 vCPUs (AMD EPYC).", "vibrations by B3LYP-D4 in C-PCM water, in PySCF (10 atoms): 111 s on 16 vCPUs (Intel Xeon).", "relaxation by B3LYP-D4 in C-PCM water, in PySCF (2 atoms): 17 s on 4 vCPUs (AMD EPYC)."]}